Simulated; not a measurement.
{"material": "amorphous SiO₂/largely crystalline HfO₂ with an oxide layer of 75% Ag and 25% Ti", "family": "dipole layers between amorphous silica and largely crystalline hafnia", "design": {"dopant": "Ag", "codopant": "Ti", "share": 25}, "added_cations_1e14_per_cm2": {"Ag": 5.44, "Ti": 1.81}, "method": "Learned potentials made this structure. NEP89 quenched the two films, and PET-MAD relaxed them, and then, with every mass set to 25 u, melted the middle of the stack at 5000 K, held it at 3200 K for 4.5 ps, cooled it to 1400 K in 9 ps and then to 100 K, and relaxed it. r²SCAN at 500 eV (PAW, Γ point, dipole correction) then relaxed it for up to 12 steps, towards 0.12 eV/Å. Atoms tagged 0 stayed where the potentials put them, and those tagged 2 moved as one body. The undoped stacks' and crystalline oxides' values were calculated beforehand in the DFT code, with the same PAW files. A threshold shift is the vacuum step of a blank, which is the same stack with a layer of HfO₂, less this stack's.", "check_against_measurements": "This method missed its check: for six elements, differences between mean shifts were 0.32 V off, where 0.25 was allowed and predicting no change gives 0.44. That supports a large change's direction, and not its size. The other quantities are unchecked. No measured shift was compared for Ag. Measured with Ti alone, in other stacks: about +0.25 V for 1 nm of its oxide (Maeng et al., Applied Physics Letters 96, 082905, 2010).", "limits": "There is no silicon channel, gate metal or fixed charge, and the layer was put at the interface by hand. The potentials have no explicit long-range electrostatics. PET-MAD's energies favour large dipoles more than r²SCAN's do, so it probably exaggerates differences between layers. The slab's free faces can set its gap. The melt's height is fixed by an assumed volume for each oxide, which the added thickness mostly repeats.", "note": "This is one small glass. Its step scatters from glass to glass by 0.6 to 1.2 V, depending on the layer, so only the mean of many is a prediction. A state's shares are as the DFT code divides it among the atoms, and another division would give other shares.", "zero_of_the_shifts": "The blank only adds HfO₂ to HfO₂, which should shift nothing, yet its vacuum step lies 0.26 ± 0.05 V from that of the stack with no layer, for an unknown cause. So the zero of these shifts is unsure by about that much, and those from the blank were mostly more negative than the measured ones.", "threshold_shift_of_all_cells_V": {"mean": -0.882, "standard_error": 0.079, "cells": 122, "mean_from_the_stack_with_no_layer": -0.603}, "r2SCAN": {"vacuum_step_hafnia_less_silica_eV": -0.268, "slab_gap_eV": 2.251, "highest_filled_state_shares": {"O": 0.37, "Si": 0.02, "Hf": 0.01, "Ag": 0.6, "Ti": 0.0}, "lowest_empty_state_shares": {"O": 0.32, "Si": 0.01, "Hf": 0.03, "Ag": 0.53, "Ti": 0.1}, "threshold_shift_V": -1.256, "largest_force_left_eV_per_angstrom": 0.101, "dopants": {"Ag": {"effective_coordination_number": 3.14, "oxygen_bond_angstrom": 2.301, "share_of_its_oxygens_on_Si": 0.56, "share_of_its_oxygens_on_Hf": 0.69}, "Ti": {"effective_coordination_number": 4.52, "oxygen_bond_angstrom": 1.894, "share_of_its_oxygens_on_Si": 0.11, "share_of_its_oxygens_on_Hf": 0.89}}, "Si_O_Si_bridges": 43, "oxygens_on_one_Si": 10, "O_O_bonds": 0}, "structure_from_the_learned_potentials": {"cell_angstrom": [10.5, 10.5, 29.0], "elements": "O Si Si O O O Si O O O O Si O Si Si O Si Si O O O Si Si O O O O O O O O O Si O O O Si Si O O O Si O O O O Si O Si O Si O O O O Si O O Si Si O O Si Si O O Si O Si O O O Hf O O Hf O O Hf O O O Hf Hf Hf O O Hf O O Hf O O Hf O O O Hf O O O O O O Hf Hf O O O O O O O O O O O Hf Hf O O O O O O Hf Hf O O Hf O O Hf Hf Hf O O O O Hf O Hf Hf Hf O Ag Ag O O Ti O O Ti O Ag Ag Ag O Ag", "tags": "110111100111101011111011101101111001010000000011000001100111110010010000122122112221122122111222111111122111211212221221112122122211222221111221111111111111111", "positions_angstrom": [[1.497, 2.641, 9.902], [1.744, 8.057, 9.666], [0.545, 3.571, 9.086], [9.046, 0.485, 13.072], [0.053, 4.762, 10.163], [8.367, 3.031, 12.274], [4.44, 1.978, 11.603], [4.433, 6.752, 5.499], [5.133, 9.379, 5.995], [8.806, 9.434, 10.977], [4.852, 5.513, 9.725], [10.056, 6.193, 10.746], [7.378, 8.919, 13.281], [8.955, 9.348, 7.136], [7.081, 7.819, 14.474], [5.259, 4.156, 5.555], [9.777, 6.814, 13.738], [8.772, 9.439, 12.626], [3.579, 0.664, 12.031], [4.731, 1.782, 10.0], [6.123, 4.53, 12.879], [8.358, 6.497, 8.389], [3.866, 9.66, 11.454], [5.994, 2.071, 12.116], [2.244, 3.751, 14.35], [4.256, 7.725, 7.936], [8.702, 6.547, 9.953], [9.857, 6.0, 12.326], [6.817, 6.023, 8.313], [9.898, 8.424, 13.292], [5.609, 7.215, 14.408], [3.93, 8.818, 16.354], [5.74, 0.535, 9.67], [9.848, 2.943, 8.112], [9.446, 10.3, 8.35], [7.293, 8.458, 15.962], [4.066, 5.213, 5.933], [0.996, 2.66, 14.48], [5.896, 3.523, 7.965], [5.955, 1.586, 6.04], [10.474, 4.151, 5.822], [6.244, 3.152, 6.419], [1.408, 8.662, 8.172], [2.59, 8.597, 5.932], [10.284, 9.016, 6.21], [8.441, 7.936, 7.709], [6.846, 3.48, 11.89], [9.698, 1.333, 10.7], [6.064, 0.06, 6.653], [7.864, 3.404, 6.233], [1.165, 8.214, 6.639], [2.559, 4.74, 5.485], [1.379, 4.453, 7.988], [7.338, 0.75, 9.764], [3.717, 3.294, 12.134], [1.242, 4.994, 6.437], [0.971, 6.608, 6.468], [2.571, 6.668, 9.586], [9.476, 1.848, 12.26], [8.853, 0.182, 9.89], [5.23, 9.778, 10.564], [6.868, 4.038, 10.328], [9.262, 3.897, 6.897], [3.867, 6.323, 8.726], [2.599, 9.225, 10.424], [5.434, 0.229, 8.153], [4.122, 8.143, 6.338], [0.472, 7.529, 10.491], [6.134, 4.733, 9.026], [9.126, 5.378, 7.539], [7.634, 10.082, 6.496], [3.843, 5.244, 7.532], [5.651, 5.402, 19.343], [5.571, 7.686, 21.698], [5.57, 10.409, 21.504], [2.087, 10.437, 19.451], [9.07, 7.686, 21.696], [7.322, 5.2, 23.459], [0.61, 7.591, 18.601], [0.525, 1.278, 19.679], [9.073, 10.409, 21.505], [0.32, 2.759, 23.509], [9.071, 3.907, 23.086], [9.084, 0.042, 19.316], [7.729, 7.5, 17.741], [3.82, 5.2, 23.46], [9.069, 2.435, 21.696], [4.24, 4.521, 13.656], [3.82, 8.008, 23.511], [7.32, 2.758, 23.515], [1.575, 5.104, 15.953], [0.276, 2.457, 13.028], [7.064, 3.777, 19.538], [9.072, 9.156, 23.088], [0.321, 8.008, 23.511], [0.322, 10.451, 23.462], [0.408, 6.29, 14.757], [3.641, 7.733, 14.335], [5.69, 1.648, 17.451], [9.506, 0.865, 17.467], [7.388, 6.438, 19.795], [10.396, 6.264, 19.802], [2.409, 3.36, 17.027], [0.32, 5.201, 23.46], [2.071, 3.906, 23.086], [8.893, 4.799, 19.365], [3.84, 1.175, 19.813], [3.984, 6.451, 19.661], [7.32, 10.449, 23.462], [7.854, 9.114, 18.834], [4.978, 3.872, 15.498], [9.072, 5.16, 21.502], [1.232, 1.262, 15.267], [2.072, 10.409, 21.505], [5.571, 5.16, 21.503], [5.571, 2.435, 21.699], [7.404, 1.183, 19.854], [5.571, 3.907, 23.086], [7.32, 6.571, 21.986], [1.786, 6.242, 17.612], [3.343, 6.148, 15.739], [2.162, 9.209, 14.634], [2.071, 2.434, 21.697], [3.92, 1.276, 15.627], [3.821, 2.759, 23.512], [3.82, 1.32, 21.988], [5.671, 2.132, 19.379], [7.321, 8.008, 23.513], [2.07, 5.16, 21.503], [2.071, 9.156, 23.087], [1.999, 0.531, 17.525], [9.73, 7.873, 17.26], [0.32, 6.57, 21.985], [5.572, 9.156, 23.088], [0.319, 1.32, 21.986], [2.07, 7.686, 21.695], [3.821, 10.45, 23.463], [0.246, 9.311, 19.559], [2.525, 8.569, 18.682], [0.574, 2.155, 17.436], [4.031, 8.644, 12.619], [7.32, 1.32, 21.988], [3.82, 6.571, 21.985], [3.672, 7.21, 17.662], [5.69, 6.703, 17.7], [7.869, 2.344, 17.169], [6.907, 4.767, 16.09], [0.132, 3.453, 15.673], [3.279, 6.112, 13.136], [2.732, 10.462, 15.856], [8.26, 6.661, 14.338], [4.725, 3.758, 18.456], [4.206, 2.827, 16.74], [10.108, 3.545, 18.45], [6.028, 10.141, 16.686], [0.045, 9.21, 15.655], [1.975, 0.692, 9.349], [8.321, 5.528, 17.555], [2.111, 4.761, 11.418]]}, "structure_after_r2SCAN": {"cell_angstrom": [10.5, 10.5, 29.0], "elements": "O Si Si O O O Si O O O O Si O Si Si O Si Si O O O Si Si O O O O O O O O O Si O O O Si Si O O O Si O O O O Si O Si O Si O O O O Si O O Si Si O O Si Si O O Si O Si O O O Hf O O Hf O O Hf O O O Hf Hf Hf O O Hf O O Hf O O Hf O O O Hf O O O O O O Hf Hf O O O O O O O O O O O Hf Hf O O O O O O Hf Hf O O Hf O O Hf Hf Hf O O O O Hf O Hf Hf Hf O Ag Ag O O Ti O O Ti O Ag Ag Ag O Ag", "tags": "110111100111101011111011101101111001010000000011000001100111110010010000122122112221122122111222111111122111211212221221112122122211222221111221111111111111111", "positions_angstrom": [[1.482, 2.647, 9.924], [1.761, 8.06, 9.67], [0.545, 3.571, 9.086], [8.845, 0.405, 12.965], [0.024, 4.766, 10.115], [8.383, 2.983, 12.203], [4.446, 2.124, 11.559], [4.433, 6.752, 5.499], [5.133, 9.379, 5.995], [8.666, 9.382, 10.853], [4.861, 5.52, 9.721], [10.064, 6.199, 10.702], [7.164, 8.751, 13.017], [8.955, 9.348, 7.136], [6.852, 7.611, 14.165], [5.259, 4.156, 5.555], [9.655, 6.788, 13.641], [8.575, 9.358, 12.49], [3.522, 0.826, 11.943], [4.744, 1.909, 9.954], [6.284, 4.593, 12.83], [8.358, 6.497, 8.389], [3.866, 9.8, 11.447], [6.002, 2.097, 12.084], [2.127, 3.744, 14.09], [4.256, 7.725, 7.936], [8.7, 6.566, 9.944], [9.827, 5.956, 12.262], [6.817, 6.023, 8.313], [9.707, 8.392, 13.199], [5.426, 6.866, 14.034], [3.802, 8.709, 15.977], [5.722, 0.644, 9.645], [9.848, 2.943, 8.112], [9.446, 10.3, 8.35], [6.992, 8.309, 15.631], [4.066, 5.213, 5.933], [0.943, 2.615, 14.271], [5.896, 3.523, 7.965], [5.955, 1.586, 6.04], [10.474, 4.151, 5.822], [6.244, 3.152, 6.419], [1.408, 8.662, 8.172], [2.59, 8.597, 5.932], [10.284, 9.016, 6.21], [8.441, 7.936, 7.709], [6.881, 3.48, 11.842], [9.699, 1.241, 10.639], [6.064, 0.06, 6.653], [7.864, 3.404, 6.233], [1.165, 8.214, 6.639], [2.559, 4.74, 5.485], [1.379, 4.453, 7.988], [7.326, 0.842, 9.712], [3.873, 3.514, 12.062], [1.242, 4.994, 6.437], [0.971, 6.608, 6.468], [2.565, 6.669, 9.562], [9.405, 1.742, 12.172], [8.788, 0.162, 9.83], [5.217, 9.903, 10.555], [6.904, 4.034, 10.289], [9.262, 3.897, 6.897], [3.867, 6.323, 8.726], [2.603, 9.221, 10.473], [5.434, 0.229, 8.153], [4.122, 8.143, 6.338], [0.472, 7.544, 10.48], [6.134, 4.733, 9.026], [9.126, 5.378, 7.539], [7.634, 10.082, 6.496], [3.843, 5.244, 7.532], [5.593, 5.288, 18.975], [5.524, 7.629, 21.31], [5.523, 10.352, 21.116], [2.071, 10.312, 19.096], [9.023, 7.629, 21.308], [7.275, 5.143, 23.071], [0.517, 7.544, 18.184], [0.512, 1.213, 19.28], [9.026, 10.352, 21.117], [0.273, 2.702, 23.121], [9.023, 3.85, 22.698], [9.003, -0.066, 18.948], [7.624, 7.398, 17.398], [3.772, 5.143, 23.071], [9.022, 2.378, 21.308], [4.387, 4.885, 13.527], [3.773, 7.951, 23.123], [7.273, 2.701, 23.127], [1.472, 5.007, 15.681], [0.253, 2.304, 12.84], [7.015, 3.698, 19.149], [9.025, 9.099, 22.7], [0.274, 7.951, 23.123], [0.274, 10.394, 23.074], [0.303, 6.3, 14.644], [3.35, 7.759, 14.076], [5.618, 1.556, 17.076], [9.474, 0.775, 17.097], [7.312, 6.374, 19.396], [10.32, 6.241, 19.4], [2.337, 3.257, 16.737], [0.272, 5.144, 23.071], [2.024, 3.849, 22.698], [8.836, 4.727, 19.005], [3.799, 1.077, 19.434], [3.941, 6.379, 19.294], [7.273, 10.392, 23.074], [7.761, 9.039, 18.463], [4.928, 3.813, 15.214], [9.025, 5.103, 21.114], [1.169, 1.207, 15.031], [2.024, 10.352, 21.116], [5.524, 5.103, 21.115], [5.524, 2.378, 21.311], [7.373, 1.113, 19.456], [5.524, 3.85, 22.698], [7.273, 6.514, 21.598], [1.748, 6.166, 17.299], [3.281, 6.011, 15.373], [1.913, 9.161, 14.346], [2.024, 2.378, 21.309], [3.857, 1.182, 15.272], [3.774, 2.702, 23.124], [3.773, 1.263, 21.599], [5.63, 2.028, 18.998], [7.274, 7.951, 23.125], [2.023, 5.103, 21.115], [2.024, 9.099, 22.699], [2.015, 0.452, 17.206], [9.604, 7.825, 16.877], [0.273, 6.513, 21.597], [5.524, 9.1, 22.7], [0.272, 1.263, 21.598], [2.023, 7.63, 21.307], [3.773, 10.393, 23.075], [0.194, 9.245, 19.18], [2.477, 8.479, 18.318], [0.559, 2.076, 17.24], [4.15, 8.879, 12.678], [7.273, 1.264, 21.6], [3.773, 6.514, 21.597], [3.609, 7.102, 17.335], [5.614, 6.534, 17.31], [7.814, 2.142, 16.54], [6.967, 4.651, 15.661], [0.029, 3.39, 15.425], [3.086, 6.224, 12.803], [2.635, 10.416, 15.527], [8.119, 6.546, 14.152], [4.648, 3.646, 18.115], [4.13, 2.743, 16.404], [10.101, 3.501, 18.174], [6.028, 10.16, 16.169], [-0.257, 9.525, 15.441], [1.795, 0.646, 9.515], [8.302, 5.462, 17.19], [1.86, 4.576, 11.624]]}, "run_times": ["melt and quench of 2 cells with the learned potential PET-MAD, 64 runs (159 atoms): 2,038 to 5,096 s each on 4 vCPUs (AMD EPYC, Intel Xeon).", "r²SCAN relaxation, 122 runs (159 atoms): 91 to 1,051 s each on 16 vCPUs (AMD EPYC, Intel Xeon).", "HSE06 single point, 4 runs (159 atoms): 439 to 852 s each on 16 vCPUs (AMD EPYC, Intel Xeon)."]}